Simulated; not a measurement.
{"title": "Bi dissolved in Al₃Sc", "series": ["Bi in intermetallic compounds, on a host atom's site", "Guests in Al₃Sc, on the Al site", "Guests in Al₃Sc, on the Sc site"], "method": "Plane-wave PAW DFT in our DFT code, in a neutral periodic cell of the ideal crystal, of fixed size, at 0 K, with no zero-point energy or spin–orbit coupling. The learned potential PET-OMat-S 1.0 proposed starting structures, and gives none of the values. r²SCAN relaxed them with quicker settings: a 2×2×2 k-mesh, a smearing of 0.2 eV, coarser grids, larger cores for a host's late metals, and plane waves that fade out around 390 eV. r²SCAN's energies are single points at those structures, on a 6×6×6 mesh (interpolated from a coarser one) with that cutoff at 390 eV and a search for lower electronic and magnetic states, and are extrapolated from a smearing of 0.1 eV to none. PBEsol, RPBE and optB86b-vdW gave single points on the coarse mesh, with spin only where r²SCAN has moments and with those structures stretched to each one's own lattice, and take r²SCAN's correction for the mesh.", "definitions": "A solution energy is that of putting one guest atom in the crystal, and is positive where that costs energy. The guest comes from rhombohedral Bi. A removed host atom goes to a reservoir at either of two limits. Each is where the host meets that pure element (face-centred cubic Al; hexagonal close-packed Sc) or, if that comes first, where the other element's vacancies cost nothing. Each method has its own limits, which are named as in r²SCAN. These are outer bounds, which ignore antisites, the host's other compounds and any that the guest would form. A relaxation volume is by how much the defect would swell a free crystal, from the cell's pressure. The strain energy is roughly what that swelling would take off the solution energy, and hasn't been taken off. A route's highest saddle includes the making of any vacancy, and so is its activation energy in equilibrium, along its easiest direction. Routes and sites that aren't listed aren't compared, and may be lower.", "known_errors": "These solution energies haven't been checked against measurements. In compounds, activation energies were on average 51% off the measured ones, and 9 of 10 were too high. That misses our mark for the values. In tests, a final mesh 1.6 times as dense moved 9 solution energies by 0.03 eV on average (0.9% of their size, and 0.06 eV at most). Cells of twice the size moved 15 solution energies by 0.05 eV on average (1.4% of their size, and 0.19 eV at most). VASP in our DFT code's place moved 9 solution energies by 0.01 eV on average (0.3% of their size, and 0.03 eV at most).", "host": {"name": "Al₃Sc", "structure": "Cu₃Au type", "space_group": "Pm-3m (221)", "r²SCAN lattice constants, Å": [4.087, 4.087, 4.087], "r²SCAN bulk modulus, GPa": 94, "supercell": "108 sites, at least 12.26 Å from their images", "formation energy, eV per atom": {"r²SCAN": -0.49, "PBEsol": -0.47, "RPBE": -0.44, "optB86b-vdW": -0.48}, "r²SCAN mean Bader charges, e": {"Al": -0.42, "Sc": 1.25}, "r²SCAN chemical potentials, in eV from the pure elements'": {"Al-rich": {"Al": 0.0, "Sc": -1.97}, "Sc-rich": {"Al": -0.66, "Sc": 0.0}}}, "sites": {"on the Al site": {"solution energy, eV": {"against pure Al": {"r²SCAN": 1.78, "PBEsol": 1.53, "RPBE": 1.71, "optB86b-vdW": 1.65}, "Al-rich": {"r²SCAN": 1.78, "PBEsol": 1.53, "RPBE": 1.71, "optB86b-vdW": 1.65}, "Sc-rich": {"r²SCAN": 1.12, "PBEsol": 0.9, "RPBE": 1.12, "optB86b-vdW": 1.01}}, "agreement": "r²SCAN, PBEsol, RPBE and optB86b-vdW put its value against pure Al from 1.53 to 1.78 eV, a spread of 14% of r²SCAN's value.", "in r²SCAN": {"guest's nearest atoms' distances, Å": {"Sc": [2.92, 2.92, 2.92, 2.92], "Al": [3.02, 3.02, 3.03, 3.03, 3.03, 3.03, 3.03, 3.03]}, "guest's Bader charge, e": -1.31, "guest's Bader volume, Å³": 29.4, "guest's moment, μB": 0.0, "relaxation volume, Å³": 13.1, "those distances in the perfect crystal, Å": {"Al": [2.89, 2.89, 2.89, 2.89, 2.89, 2.89, 2.89, 2.89], "Sc": [2.89, 2.89, 2.89, 2.89]}, "guest's distance from the site, Å": 0.0, "largest move of a host atom, Å": 0.14, "strain energy of the fixed cell, eV": 0.03, "atoms around the guest (x y z from it, Å)": "Sc -2.06 2.06 0.00; Sc 2.06 -2.06 0.00; Sc -2.06 -2.06 0.00; Sc 2.06 2.06 0.00; Al -2.15 0.00 2.12; Al 0.00 2.16 2.12; Al 0.00 -2.16 2.12; Al 2.16 0.00 2.12; Al 0.00 2.15 -2.12; Al -2.15 0.00 -2.12; Al 2.16 0.00 -2.12; Al 0.00 -2.16 -2.13"}}, "on the Sc site": {"solution energy, eV": {"against pure Sc": {"r²SCAN": 5.09, "PBEsol": 4.58, "RPBE": 4.45, "optB86b-vdW": 4.68}, "Al-rich": {"r²SCAN": 3.12, "PBEsol": 2.69, "RPBE": 2.7, "optB86b-vdW": 2.76}, "Sc-rich": {"r²SCAN": 5.09, "PBEsol": 4.58, "RPBE": 4.45, "optB86b-vdW": 4.68}}, "agreement": "r²SCAN, PBEsol, RPBE and optB86b-vdW put its value against pure Sc from 4.45 to 5.09 eV, a spread of 13% of r²SCAN's value.", "in r²SCAN": {"guest's nearest atoms' distances, Å": {"Al": [2.95, 2.95, 2.95, 2.95, 2.96, 2.96, 2.96, 2.96, 2.96, 2.96, 2.96, 2.97]}, "guest's Bader charge, e": -0.66, "guest's Bader volume, Å³": 25.9, "guest's moment, μB": 0.0, "relaxation volume, Å³": 15.7, "those distances in the perfect crystal, Å": {"Al": [2.89, 2.89, 2.89, 2.89, 2.89, 2.89, 2.89, 2.89, 2.89, 2.89, 2.89, 2.89]}, "guest's distance from the site, Å": 0.01, "largest move of a host atom, Å": 0.07, "strain energy of the fixed cell, eV": 0.04, "atoms around the guest (x y z from it, Å)": "Al 0.00 -2.08 2.09; Al -2.09 -2.08 -0.01; Al -2.09 0.01 2.09; Al 2.10 -2.08 -0.01; Al 0.00 -2.08 -2.10; Al 2.10 0.01 2.08; Al -2.09 0.01 -2.10; Al 0.00 2.10 2.08; Al -2.09 2.10 -0.01; Al 2.09 0.01 -2.10; Al 2.09 2.10 -0.01; Al 0.00 2.10 -2.09"}}}, "compared": {"Al-rich": {"lowest of these sites": {"r²SCAN": "Al site", "PBEsol": "Al site", "RPBE": "Al site", "optB86b-vdW": "Al site"}, "each route's highest saddle over the guest on its lowest site, eV": {"by Al vacancies": {"r²SCAN": 2.2, "PBEsol": 2.16, "RPBE": 1.89, "optB86b-vdW": 1.98}}}, "Sc-rich": {"lowest of these sites": {"r²SCAN": "Al site", "PBEsol": "Al site", "RPBE": "Al site", "optB86b-vdW": "Al site"}, "each route's highest saddle over the guest on its lowest site, eV": {"by Al vacancies": {"r²SCAN": 1.54, "PBEsol": 1.53, "RPBE": 1.31, "optB86b-vdW": 1.34}}}}, "run_times": ["r²SCAN relaxation of the perfect supercell, in our DFT code (108 atoms): 33 s on 16 vCPUs (AMD EPYC).", "r²SCAN single points at the full cutoff, on the fine mesh with a search for lower electronic states, and on the coarse mesh, in our DFT code (108 atoms): 453 s on 16 vCPUs (AMD EPYC).", "single points in PBEsol, RPBE, optB86b-vdW, in our DFT code (108 atoms): 71 s on 8 vCPUs (AMD EPYC).", "relaxations of a reference crystal or molecule in each functional, in our DFT code, 8 runs (1 to 6 atoms): 5 to 50 s each on 8 vCPUs (AMD EPYC, Intel Xeon, Intel Xeon 6975P-C).", "a search for single sites' forms with the learned potential PET-OMat-S 1.0, which only proposes structures, 2 runs (108 atoms): 53 to 65 s each on 4 vCPUs (AMD EPYC, Intel Xeon).", "r²SCAN relaxations of one site, in our DFT code, 2 runs (108 atoms): 43 to 47 s each on 8 vCPUs (AMD EPYC 9755).", "r²SCAN single points at the full cutoff, on the fine mesh with a search for lower electronic states, and on the coarse mesh, in our DFT code, 2 runs (108 atoms): 25 to 26 s each on one H100.", "single points in PBEsol, RPBE, optB86b-vdW, in our DFT code, 2 runs (108 atoms): 8 to 9 s each on one H100."]}